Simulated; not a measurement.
{"formula": "CuMo2O7", "space_group": "P2/c", "property": "electric field gradients and quadrupole couplings", "method": {"name": "r²SCAN+U (U = 3 eV on Cu and 2.7 eV on Mo)", "program": "dft", "known_error": "In our tests on 74 crystals, none a known magnet or with a U, 83 quadrupole couplings lay typically 10% from the measured ones, but small ones can be far off, and in four salts with nearly degenerate d orbitals Fe's Mössbauer splittings were mostly 1.6 to 3 times too large."}, "notes": ["The gradients are for atoms at rest. Vzz is the tensor's principal value of largest size. A coupling is the size of eQVzz/h, for the isotope's tabulated quadrupole moment Q (Stone, IAEA, INDC(NDS)-0833, 2021). A site's number counts its element's sites in the structure's order.", "The gradients are those of the magnetic state, whose order, uneven filling of the orbitals or slight distortion can give a site a gradient or an asymmetry that the structure's symmetry forbids. Where it makes a site's atoms differ, the largest is given. An NQR line leaves out the hyperfine field of that order, which would split it.", "The remaining notes are on the crystal's structure and ground state.", "In our tests on ten oxides and oxychlorides of divalent Cu, the gap in r²SCAN with a U missed measured ones by 0.4 eV on average, and was from 1.0 too narrow to 0.4 too wide.", "r²SCAN+U can choose the wrong magnetic order, or give one to a crystal that really has none."], "caution": "Some of these results are doubtful; see the notes after them.", "structure": {"cell": {"a": 10.937, "b": 7.868, "c": 10.646, "beta": 91.17}, "sites": [["Cu", "2e", 0, 0.0467, 0.25], ["Cu", "4g", 0.3642, 0.4389, 0.9292], ["Mo", "4g", 0.0097, 0.2986, 0.5309], ["Mo", "4g", 0.3306, 0.2501, 0.6413], ["Mo", "4g", 0.3421, 0.204, 0.2082], ["O", "2f", 0.5, 0.1205, 0.25], ["O", "4g", 0.0041, 0.2226, 0.1217], ["O", "4g", 0.0344, 0.1298, 0.8739], ["O", "4g", 0.0953, 0.463, 0.9404], ["O", "4g", 0.171, 0.3067, 0.606], ["O", "4g", 0.2192, 0.0876, 0.2585], ["O", "4g", 0.3147, 0.2836, 0.056], ["O", "4g", 0.3461, 0.3868, 0.3045], ["O", "4g", 0.3631, 0.2614, 0.8028], ["O", "4g", 0.3652, 0.0505, 0.5868], ["O", "4g", 0.4194, 0.3988, 0.558]], "relaxed_in": "r²SCAN+U (U = 3 eV on Cu and 2.7 eV on Mo)", "starting_structure": "a calculated one from the Alexandria database"}, "values": {"sites": {"Cu1": {"Vzz_1e21_V_per_m2": -20.7, "asymmetry": 0.01, "Vzz_axis": "at 84° to its shortest bond (to O)", "isotope": "63Cu", "quadrupole_coupling_size_MHz": 110, "highest_NQR_line_MHz": 55.0}, "Cu2": {"Vzz_1e21_V_per_m2": -17.8, "asymmetry": 0.16, "Vzz_axis": "at 78° to its shortest bond (to O)", "isotope": "63Cu", "quadrupole_coupling_size_MHz": 94.6, "highest_NQR_line_MHz": 47.5}, "Mo1": {"Vzz_1e21_V_per_m2": 8.62, "asymmetry": 0.67, "isotope": "95Mo", "quadrupole_coupling_size_MHz": 4.58, "highest_NQR_line_MHz": 1.28}, "Mo2": {"Vzz_1e21_V_per_m2": 3.4, "asymmetry": 0.9, "isotope": "95Mo", "quadrupole_coupling_size_MHz": 1.81, "highest_NQR_line_MHz": 0.487}, "Mo3": {"Vzz_1e21_V_per_m2": 8.2, "asymmetry": 0.35, "isotope": "95Mo", "quadrupole_coupling_size_MHz": 4.36, "highest_NQR_line_MHz": 1.28}, "O1": {"Vzz_1e21_V_per_m2": 6.22, "asymmetry": 0.08, "isotope": "17O", "quadrupole_coupling_size_MHz": 3.85, "highest_NQR_line_MHz": 1.15}, "O2": {"Vzz_1e21_V_per_m2": 4.79, "asymmetry": 0.71, "isotope": "17O", "quadrupole_coupling_size_MHz": 2.97, "highest_NQR_line_MHz": 0.823}, "O3": {"Vzz_1e21_V_per_m2": 3.26, "asymmetry": 0.91, "isotope": "17O", "quadrupole_coupling_size_MHz": 2.02, "highest_NQR_line_MHz": 0.541}, "O4": {"Vzz_1e21_V_per_m2": -2.72, "asymmetry": 0.91, "isotope": "17O", "quadrupole_coupling_size_MHz": 1.69, "highest_NQR_line_MHz": 0.453}, "O5": {"Vzz_1e21_V_per_m2": 6.12, "asymmetry": 0.28, "isotope": "17O", "quadrupole_coupling_size_MHz": 3.79, "highest_NQR_line_MHz": 1.12}, "O6": {"Vzz_1e21_V_per_m2": 2.35, "asymmetry": 0.75, "isotope": "17O", "quadrupole_coupling_size_MHz": 1.45, "highest_NQR_line_MHz": 0.4}, "O7": {"Vzz_1e21_V_per_m2": 5.43, "asymmetry": 0.41, "isotope": "17O", "quadrupole_coupling_size_MHz": 3.36, "highest_NQR_line_MHz": 0.978}, "O8": {"Vzz_1e21_V_per_m2": 4.78, "asymmetry": 0.69, "isotope": "17O", "quadrupole_coupling_size_MHz": 2.96, "highest_NQR_line_MHz": 0.824}, "O9": {"Vzz_1e21_V_per_m2": 4.5, "asymmetry": 0.5, "isotope": "17O", "quadrupole_coupling_size_MHz": 2.78, "highest_NQR_line_MHz": 0.799}, "O10": {"Vzz_1e21_V_per_m2": 2.09, "asymmetry": 0.83, "isotope": "17O", "quadrupole_coupling_size_MHz": 1.29, "highest_NQR_line_MHz": 0.351}, "O11": {"Vzz_1e21_V_per_m2": -5.07, "asymmetry": 0.81, "isotope": "17O", "quadrupole_coupling_size_MHz": 3.14, "highest_NQR_line_MHz": 0.856}}}, "ground_state": {"method": "r²SCAN+U", "program": "dft", "energy_above_hull_meV_per_atom": 58, "magnetic_order": "antiferromagnetic"}, "notes_on_the_results": {"notes": ["By Löwdin's projections, Cu1's d orbitals hold 9.17 electrons, and dxy + dx²−y² − (dxz + dyz)/2 − dz² is −0.73, with z along the axis of Vzz; Cu2's d orbitals hold 9.19 electrons, and dxy + dx²−y² − (dxz + dyz)/2 − dz² is −0.70, with z along the axis of Vzz. These counts move charge from anions to cations, so they compare only between sites with like neighbours, and to about 0.03 electron. A positive imbalance makes Vzz more positive, but uneven p orbitals, which aren't counted, often outweigh it.", "Where the asymmetry is near 1, Vzz's sign and axis say little.", "The remaining notes are on the crystal's structure and ground state.", "The electrons with a U may settle in several states, and this is the lowest that a search found in this cell."]}, "run_times": {"this_property": ["r²SCAN+U single point with electric field gradients (60 atoms, 48 k-points, spin-polarised): 5.4 min on 16 vCPUs (AMD EPYC).", "r²SCAN+U single point (60 atoms, 48 k-points, spin-polarised): 7.0 min on 16 vCPUs (AMD EPYC).", "Together these used 3.3 vCPU-hours."]}}